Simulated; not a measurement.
{"material": "amorphous Si₅₈N₄₂ at 2.717 g/cm³", "nominal_atomic_percent": {"N": 42.0, "Si": 58.0}, "how_its_cells_were_made": "Learned potentials (NEPs) cooled 6 melts of about 100 atoms (starting temperature 3400 to 3700 K) at 6 to 26 K/ps, at the stated density. Of several coolings of each, the amorphous one of lowest energy was annealed by the learned potential PET-MAD. The amorphous ones were 6 from NEP89. VASP, in r²SCAN+rVV10 without spin, then relaxed each glass's atoms at 0 K. Springs hindered gas molecules from forming while it was hot. The density is an input. So fast a quench leaves far more dangling bonds than a real film has, and the composition may really crystallise or unmix.", "cell": "Number 3 of 6. One cell's values scatter about the glass's.", "atoms_in_the_cell": {"N": 42, "Si": 58}, "structure": {"method": "A learned potential's quench, last relaxed in r²SCAN+rVV10 by our DFT code.", "cubic_cell_side_angstrom": 11.066, "positions_angstrom": {"N": [[7.95, 3.28, 9.59], [8.19, 9.22, 8.65], [10.49, 10.6, 10.16], [3.66, 2.51, 7.91], [9.03, 9.02, 2.23], [1.73, 1.77, 3.4], [3.56, 3.26, 5.1], [7.76, 2.52, 6.86], [6.49, 10.61, 2.54], [10.07, 2.24, 2.58], [5.95, 4.13, 3.78], [8.5, 4.58, 4.82], [7.78, 3.49, 1.51], [6.19, 1.55, 0.35], [1.57, 1.09, 9.2], [3.2, 8.73, 8.7], [4.92, 10.33, 10.32], [2.07, 9.53, 0.01], [8.31, 6.31, 9.21], [9.91, 1.4, 8.07], [1.39, 1.96, 6.46], [7.73, 10.34, 0.1], [1.0, 2.21, 0.65], [7.82, 10.91, 6.21], [3.77, 3.23, 2.26], [7.29, 7.45, 6.73], [5.86, 7.78, 9.13], [9.53, 8.17, 10.83], [4.53, 0.86, 3.09], [3.95, 7.59, 0.02], [4.61, 9.74, 4.89], [9.62, 10.93, 4.1], [9.45, 4.4, 7.48], [3.11, 0.83, 0.86], [7.22, 0.67, 8.9], [5.62, 9.95, 7.56], [5.44, 1.33, 6.02], [7.72, 1.94, 4.19], [3.22, 11.0, 7.05], [10.06, 2.27, 5.44], [0.23, 10.84, 1.85], [4.04, 9.43, 2.02]], "Si": [[0.27, 8.42, 4.54], [7.43, 7.64, 8.43], [10.59, 7.58, 7.37], [8.25, 1.97, 8.43], [3.38, 4.48, 1.14], [7.46, 9.55, 1.62], [5.96, 1.17, 2.08], [3.36, 3.45, 9.36], [2.34, 1.79, 10.69], [0.51, 1.51, 2.17], [4.89, 10.28, 3.27], [5.48, 6.88, 10.53], [10.87, 1.11, 9.44], [6.68, 7.31, 1.42], [0.58, 10.24, 0.31], [8.81, 7.65, 5.77], [3.2, 1.63, 2.45], [7.26, 10.4, 7.77], [5.79, 6.81, 6.08], [1.41, 5.68, 1.51], [6.9, 3.13, 11.06], [4.23, 4.08, 3.7], [9.38, 1.57, 4.01], [10.23, 5.72, 2.23], [2.44, 1.32, 7.67], [3.89, 8.23, 5.62], [8.96, 9.67, 10.17], [10.82, 3.03, 10.72], [2.54, 8.09, 10.16], [8.05, 4.74, 8.5], [6.83, 5.07, 4.95], [4.75, 10.83, 6.31], [9.71, 5.89, 4.49], [8.98, 3.49, 6.09], [7.13, 1.38, 5.73], [6.0, 4.69, 7.14], [3.26, 6.19, 2.94], [0.98, 6.39, 10.39], [9.94, 7.05, 9.55], [11.05, 5.2, 7.38], [3.63, 10.29, 0.53], [1.19, 4.44, 9.26], [2.52, 9.41, 7.22], [2.02, 6.98, 4.77], [5.06, 4.58, 10.49], [6.45, 0.2, 10.42], [9.13, 9.96, 5.5], [4.86, 9.21, 8.94], [1.84, 2.78, 4.96], [0.26, 9.77, 6.53], [4.36, 7.76, 1.72], [10.88, 1.23, 6.57], [9.51, 3.58, 1.55], [0.79, 4.95, 5.21], [10.37, 9.84, 2.99], [4.61, 2.86, 6.49], [9.05, 7.52, 1.33], [6.91, 2.94, 2.98]]}}, "density": {"method": "It's an input.", "g_per_cm3": 2.72}, "pressure": {"method": "The static pressure at that density, in r²SCAN+rVV10 by our DFT code.", "known_error": "It was within 1.5 GPa of VASP's in 19 films. It depends on the quench, and isn't a prediction of a deposited film's stress.", "gpa": -1.4}, "thermal_conductivity": {"method": "Calculated by the harmonic theory of Allen and Feldman, in r²SCAN+rVV10 without spin, by our plane-wave PAW DFT code. That relaxed the cell's atoms again at its volume, to 0.003 eV/Å, and found its force constants by perturbation theory, at 500 eV and the k-point (¼, ¼, ¼). They were interpolated to 4×4×4 wavevectors. The long-ranged forces of the Born charges are left out in this cell, where the filled and empty levels at that k-point, which may be a defect's, lie within 0.5 eV, and the levels there are smeared by 0.05 eV. A mode's diffusivity sums its couplings to the others by the heat flux, and we gave that sum's delta function a Gaussian's standard deviation of 1.5 meV, which is four spacings of the lower half of the modes. The modes have Bose–Einstein statistics, and the structure is frozen at every temperature. Anharmonicity, the long free paths of sound waves, any electrons' heat and a film's interfaces are left out.", "known_error": "It failed its check, and can read far too low. For 17 films of silicon nitride, silicon and carbon at room temperature, it gave a median 0.7 of the measured value, and 0.4 to 1.0 for eight in ten. It told them apart no better than one constant does. Hydrogenated silicon came out at a third of the measured value, and a bulk diamond-like carbon at under a tenth. Three carbon films read 0.8 to 1.5 at room temperature, and 0.4 to 0.9 at 100 K.", "cautions": ["Some of these results are doubtful; see the notes after them."], "at_300_k_w_per_m_k": 1.04, "along_x_y_and_z_at_300_k_w_per_m_k": [1.12, 0.923, 1.07], "by_temperature_w_per_m_k": {"100 K": 0.452, "150 K": 0.689, "200 K": 0.851, "250 K": 0.961, "300 K": 1.04, "400 K": 1.13, "500 K": 1.18, "600 K": 1.21}, "notes_on_the_results": {"cautions": ["In this cell, halving or doubling the Gaussian changes the value at 100 K by 15%."]}}, "run_times": ["r²SCAN+rVV10 relaxation, perturbation theory and Allen–Feldman sums in our DFT code (100 atoms): 536 s on 16 vCPUs (AMD EPYC)."]}